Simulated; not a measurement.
{"what": "The passage of one Si atom through graphene with a six-atom hole (one ring) whose 6 rim atoms each carry one F.", "series": ["Non-metal atoms through graphene with a six-atom hole (one ring) whose 6 rim atoms each carry one F (the atom changes)", "Si atoms through openings in graphene (the opening changes)"], "method": "Plane-wave PAW DFT in VASP 6.6.1, with Gaussian smearing of 0.05 eV, and a correction of the energy for the cell's dipole. Structures, and every value that names no other method, are from r²SCAN+rVV10 on a shifted 2×2 k-mesh, at its own lattice constant. Structures, paths and vibrations are on quicker settings (450 eV, coarser grids and softer datasets), and the values under energies are single points at 500 eV. At each minimum and top the next lower total moment was tried too. So was the next higher, if the free guest and the empty sheet have that much, if moments were opposed, or if the gap for turning a spin was under 1.2 eV. Where a low-lying state had two or more unpaired electrons on separate atoms, one start with those opposed was tried as well. The values of HSE06+D3(BJ), rev-vdW-DF2, RPBE+D3(0) are single points at those structures, from r²SCAN+rVV10's lowest spin state and any of another total within 0.4 eV, and not their own minima or saddles. D3 is added by the library dftd3, with no three-body term. Each value under energies includes the change that r²SCAN+rVV10 gave on a shifted 4×4 k-mesh. The periodic cell is neutral, with one guest, and the sheet free-standing, with no substrate or field. Spin is collinear, with no spin–orbit coupling. Energies are static, with no zero-point or thermal terms, except where they say so.", "search": "The learned potential PET-MAD-S 1.6 proposed the structures: it dropped the atom on up to ten spots of each face (or of one, where they're alike) and put it at 16 random places in the sheet, all within 2.3 Å of the defect's middle, and relaxed 3 ways through, of which 1 had its minima relaxed in DFT. The minima and tops given here were then relaxed in r²SCAN+rVV10, with every atom free and the cell fixed, by our own optimiser. A hop's images were roughly relaxed across it, each with a spring to its proposed place, and its saddle was then converged with no spring. A saddle's order was tested only in the guest's own vibrations. The atom was also dropped into the widest channel in r²SCAN+rVV10 itself, and straight over the potential's best landing if that lay within the sheet and no other drop had reached it. The path is the lowest over all those hops, which may be joined through copies by symmetry. Hops that looked far lower than the highest weren't climbed. No path was tried on which the atom stays behind in place of one of the sheet's, or carries one away, so a lower route may exist.", "lab_check": "This kind missed its only measured barrier: r²SCAN+rVV10 gives 4.2 eV for H through flat graphene, four times the 1.0 eV that one lab infers for it (Sun et al., arXiv:1912.09220), perhaps of another process. H's binding to graphene is within 3% of a value inferred from its lifetime on graphite, and Si's bond in graphene's vacancy within 4% of its imaged length. Six of seven observed sites or moments are right. The exception is H on h-BN, which is seen on B in a thin film, and here rests unbonded. Nothing is checked for the chalcogenides, or for a barrier at a defect.", "known_errors": "The search can miss a lower path or minimum. Two random cases that were searched again, harder and from another seed, gave the same within 1 meV, which is too few to say how often. The cell's size is still untested for atoms. The other functionals are at the main one's lattice constant, so part of their spread is strain. In graphene and h-BN, RPBE gains about 0.8 eV for each Å by which the sheet's bonds lengthen in all, which can be most of a low barrier, and rev-vdW-DF2 a third of that. ", "definitions": "A minimum counts if the guest has pulled none of the sheet's atoms from its place and lies within 3.1 Å of the defect's axis, or else only where no other was found. A landing is the lowest such one that an atom dropped from that side relaxed into, which can lie within the sheet, or any lower one on the paths at over 0.5 Å from the middle on that side, if the way from there has the same top. A barrier is the path's top over that landing, so it leaves out the energy to get away again afterwards. The binding energy is the free atom's and the empty sheet's, less that of the deepest minimum that counts, which needn't lie on the path. A height is over the sheet's middle plane, as that lies about the atom. ", "empty_sheet": {"cell": "C66F6", "lattice_constant_A": 2.456, "faces_are_alike": true, "widest_straight_channel_radius_to_the_nuclei_A": 1.73, "buckling_A": 0.47, "cell_moment_muB": 0, "about": "It was relaxed from the lowest form that an earlier search, in our DFT code, had found from starts near the plain cut. One whose atoms have hopped to other sites could be lower.", "largest_move_as_the_opening_relaxed_A": 0.26}, "free_atom_moment_muB": {"r²SCAN+rVV10": 2.0, "HSE06+D3(BJ)": 2.0, "rev-vdW-DF2": 2.0, "RPBE+D3(0)": 2.0}, "outcome": "A trap lies on the path, out of which the atom has to climb about 7.2 eV in r²SCAN+rVV10, more than the barrier from above. In r²SCAN+rVV10 the opening holds the atom 0.8 eV more tightly than the perfect sheet's face does, so getting away costs more than passing.", "energies": {"barrier_from_above_eV": {"r²SCAN+rVV10": 0.47, "HSE06+D3(BJ)": 0.7, "rev-vdW-DF2": 0.39, "RPBE+D3(0)": 0.53}, "binding_energy_eV": {"r²SCAN+rVV10": 1.41, "HSE06+D3(BJ)": 1.41, "rev-vdW-DF2": 1.58, "RPBE+D3(0)": 1.25}, "top_over_the_free_atom_eV": {"r²SCAN+rVV10": -0.94, "HSE06+D3(BJ)": -0.71, "rev-vdW-DF2": -1.19, "RPBE+D3(0)": -0.72}, "deepest_minimum_over_an_adatom_on_the_perfect_sheet_eV": {"r²SCAN+rVV10": -0.84, "HSE06+D3(BJ)": -0.87, "rev-vdW-DF2": -0.9, "RPBE+D3(0)": -0.82}, "top_over_an_adatom_on_the_perfect_sheet_eV": {"r²SCAN+rVV10": -0.38, "HSE06+D3(BJ)": -0.18, "rev-vdW-DF2": -0.51, "RPBE+D3(0)": -0.29}}, "agreement": {"barrier_from_above": "The 4 functionals span 0.31 eV (66% of r²SCAN+rVV10's value), and agree on the sign.", "binding_energy": "The 4 functionals span 0.33 eV (23% of r²SCAN+rVV10's value), and agree on the sign.", "top_over_the_free_atom": "The 4 functionals span 0.48 eV (51% of r²SCAN+rVV10's value), and agree on the sign."}, "the_guest's_vibrations_per_cm": {"about": "Harmonic, and negative where imaginary. The sheet is held still, so the top's lowest, which is taken as the one along the path, can be real. Those under about 100, or 200 for H, are within the noise.", "at_the_landing_from_above": [110, 147, 459], "at_the_top": [205, 301, 427]}, "what_zero_point_energy_would_add_to_the_barrier_eV": 0.0, "landing_from_above": {"height_A": 1.85, "nearest_neighbours_A": {"C": [1.82]}, "moment_in_the_guest's_paw_sphere_muB": 0.0, "guest_bader_charge_e": 1.11, "largest_move_of_a_sheet_atom_A": 0.48, "cell_moment_muB": 0}, "top_of_the_path": {"height_A": 1.54, "nearest_neighbours_A": {"C": [1.87], "F": [1.91, 1.91]}, "moment_in_the_guest's_paw_sphere_muB": 0.0, "guest_bader_charge_e": 1.61, "largest_move_of_a_sheet_atom_A": 0.89, "cell_moment_muB": 0, "energy_of_deforming_the_sheet_alone_eV": 3.08}, "lower_minimum_with_an_atom_of_the_sheet_out_of_its_place": {"under_the_deepest_that_counts_on_the_quicker_settings_eV": 6.87, "height_A": -0.01, "from_the_axis_A": 1.35, "nearest_neighbours_A": {"F": [1.6, 1.6], "C": [1.84, 1.84]}, "sheet_bonds_opened": ["C–F from 1.35 to 2.64 Å", "C–F from 1.35 to 2.64 Å"]}, "path": {"about": "From above to below, in r²SCAN+rVV10 on the quicker settings and the coarser mesh. Energies count from the landing from above, and the images' include the smearing's entropy. Images are only roughly relaxed, on springs, and can lie a few per cent over a saddle. Of two humps in a hop that mirror each other only one was climbed.", "steps": [{"minimum_eV": 0.0, "height_A": 1.85, "nearest_neighbours_A": {"C": [1.82]}}, {"hop": "climbed", "top_eV": 0.31, "images_height_A": [1.85, 1.8, 1.75, 1.54, 1.22, 0.97, 0.6, 0.38, 0.15, -0.01], "images_eV": [0.0, 0.02, 0.15, 0.31, -0.61, -1.34, -3.17, -6.16, -6.8, -6.87], "images_cell_moment_muB": [0.0, 0.0, 0.0, 0.0, 0.0, 0.0, 0.0, 0.0, 0.0, 0.0]}, {"minimum_eV": -6.87, "height_A": -0.01, "nearest_neighbours_A": {"F": [1.6, 1.6], "C": [1.84, 1.84]}}, {"hop": "climbed", "top_eV": 0.31, "images_height_A": [-0.01, -0.17, -0.36, -0.57, -0.86, -1.15, -1.54, -1.76, -1.81, -1.85], "images_eV": [-6.87, -6.77, -4.71, -0.78, -1.01, -1.03, 0.31, 0.13, 0.1, 0.0], "images_cell_moment_muB": [0.0, 0.0, 0.0, 0.9, 0.0, 0.0, 0.0, 0.0, 0.0, 0.0], "its_dips_relaxed": [{"minimum_eV": -1.13, "height_A": -1.05, "nearest_neighbours_A": {"F": [1.66], "C": [1.92]}}]}, {"minimum_eV": 0.0, "height_A": -1.85, "nearest_neighbours_A": {"C": [1.82]}}], "crosses_this_far_from_the_axis_A": 1.4}, "structures": {"about": "Cartesian positions in Å, from r²SCAN+rVV10, of the guest and then of 24 of the sheet's atoms about its way.", "cell": [[14.737, 0.0, 0.0], [-7.368, 12.762, 0.0], [0.0, 0.0, 14.0]], "empty": ["C -1.23 3.56 0.01", "C 0.00 2.94 0.24", "C 2.47 -2.84 0.01", "C 2.55 -1.47 0.24", "C 2.55 1.47 -0.24", "C 3.70 0.72 -0.01", "C 1.23 3.56 0.01", "C 2.47 2.84 -0.01", "C 3.70 -0.72 0.01", "C -3.70 0.72 -0.01", "C -2.47 -2.84 0.01", "C -1.23 -3.56 -0.01", "C -3.70 -0.72 0.01", "C -2.55 -1.47 0.24", "C -2.55 1.47 -0.24", "C -2.47 2.84 -0.01", "C 0.00 -2.94 -0.24", "C 1.23 -3.56 -0.01", "F -1.50 -0.87 0.83", "F -1.50 0.86 -0.82", "F 0.00 1.73 0.83", "F 1.50 0.86 -0.82", "F 1.50 -0.86 0.83", "F 0.00 -1.73 -0.82"], "landing_from_above": ["Si -2.35 1.34 2.03", "C -1.22 3.57 0.29", "C 0.04 2.96 0.37", "C 2.46 -2.84 -0.08", "C 2.54 -1.47 0.15", "C 2.54 1.48 -0.32", "C 3.69 0.72 -0.11", "C 1.23 3.57 0.01", "C 2.47 2.85 -0.09", "C 3.69 -0.71 -0.08", "C -3.70 0.71 0.39", "C -2.48 -2.85 0.02", "C -1.23 -3.56 -0.08", "C -3.70 -0.73 0.31", "C -2.55 -1.51 0.39", "C -2.38 1.38 0.21", "C -2.47 2.85 0.37", "C -0.01 -2.93 -0.31", "C 1.22 -3.55 -0.10", "F -1.43 -0.98 0.94", "F -1.62 0.93 -0.88", "F 0.13 1.72 0.91", "F 1.47 0.88 -0.88", "F 1.50 -0.86 0.75", "F -0.03 -1.71 -0.87"], "top_of_the_path": ["Si -1.21 0.69 1.81", "C -1.24 3.58 0.32", "C 0.02 3.02 0.34", "C 2.46 -2.84 -0.06", "C 2.55 -1.47 0.19", "C 2.53 1.47 -0.29", "C 3.69 0.72 -0.09", "C 1.23 3.57 -0.02", "C 2.47 2.85 -0.10", "C 3.69 -0.71 -0.06", "C -3.71 0.71 0.46", "C -2.48 -2.85 -0.02", "C -1.23 -3.56 -0.10", "C -3.72 -0.72 0.32", "C -2.60 -1.53 0.34", "C -2.47 1.43 0.65", "C -2.47 2.85 0.46", "C -0.01 -2.93 -0.29", "C 1.22 -3.55 -0.09", "F -1.45 -1.04 1.04", "F -1.38 0.80 -0.69", "F 0.17 1.77 1.04", "F 1.45 0.86 -0.80", "F 1.52 -0.88 0.83", "F -0.02 -1.68 -0.80"]}, "run_times": ["r²SCAN+rVV10 relaxations of the perfect sheet's unit in VASP, at eight lattice constants (2 atoms): 292 s on 8 vCPUs (AMD EPYC).", "r²SCAN+rVV10 relaxation in VASP, with any trials of other spin states, 10 runs (72 to 73 atoms): 692 to 20,807 s each on 16 vCPUs (AMD EPYC, Intel Xeon).", "a search for resting places and paths, by the learned potential PET-MAD-S 1.6 (73 atoms): 1,996 s on 8 vCPUs (AMD EPYC).", "r²SCAN+rVV10 relaxation of one image across its path, in VASP, 16 runs (73 atoms): 840 to 3,451 s each on 16 vCPUs (AMD EPYC, Intel Xeon).", "r²SCAN+rVV10 search for a saddle in VASP, with the guest's vibrations and any trials of other spin states there, 3 runs (73 atoms): 3,131 to 6,121 s each on 16 vCPUs (AMD EPYC).", "single points in VASP, with any trials of other spin states, by r²SCAN+rVV10, rev-vdW-DF2, RPBE+D3(0), 3 runs (72 to 73 atoms): 3,523 to 6,374 s each on 16 vCPUs (AMD EPYC, Intel Xeon).", "single points in VASP, with any trials of other spin states, by r²SCAN+rVV10, HSE06+D3(BJ), 3 runs (72 to 73 atoms): 1,916 to 2,343 s each on 32 vCPUs (AMD EPYC, Intel Xeon).", "single points in VASP, with any trials of other spin states, by r²SCAN+rVV10 (72 atoms): 2,198 s on 16 vCPUs (AMD EPYC).", "the guest's vibrations by finite differences, in r²SCAN+rVV10, in VASP (73 atoms): 634 s on 16 vCPUs (AMD EPYC).", "single points in VASP, with any trials of other spin states, by r²SCAN+rVV10, rev-vdW-DF2, RPBE+D3(0) (1 atoms): 624 s on 8 vCPUs (AMD EPYC).", "single points in VASP, with any trials of other spin states, by r²SCAN+rVV10, HSE06+D3(BJ) (1 atoms): 360 s on 8 vCPUs (AMD EPYC).", "single points in VASP, with any trials of other spin states, by r²SCAN+rVV10 (1 atoms): 328 s on 8 vCPUs (AMD EPYC)."]}